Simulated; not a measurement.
{"formula": "CaSn2Sb2", "space_group": "Cmcm", "property": "Bader charges", "method": {"name": "r²SCAN+rVV10, with Bader's analysis of the density", "program": "our DFT code", "known_error": "In our tests on over 100 crystals, our DFT code's and VASP's mean charges of an element differed by 0.01 e in the median, and by about 0.3 e at most, in perchlorates, where our DFT code's match a calculation with all the electrons."}, "notes": ["Sites are numbered by element in the order of the structure's list, and are given only where an element's atoms differ by 0.05 e or more.", "A Bader charge is not an oxidation state: in a salt it's usually smaller, and in an alloy it also counts how the atoms share the space.", "Our own script averages the atoms' charges, and gives any maximum of the density on a bond between two like atoms of a non-metal or metalloid to those atoms.", "Electrons between the atoms, as in an electride, count as an atom's unless the density has a maximum there.", "The values leave out spin–orbit coupling."], "values": {"mean_charges_e": {"Ca": 1.38, "Sn": 0.06, "Sb": -0.75}, "charges_of_unlike_sites_e": {"Sb1": -0.89, "Sb2": -0.6}, "mean_basin_volumes_Å3": {"Ca": 14.8, "Sn": 27.6, "Sb": 35.1}}, "structure": {"cell": {"a": 4.411, "b": 28.065, "c": 4.534}, "sites": [["Ca", "4c", 0, 0.1625, 0.25], ["Sn", "4c", 0, 0.5517, 0.25], ["Sn", "4c", 0, 0.9482, 0.25], ["Sb", "4c", 0, 0.3693, 0.25], ["Sb", "4c", 0, 0.7508, 0.25]], "relaxed_in": "r²SCAN+rVV10", "starting_structure": "a calculated one from the Alexandria database"}, "ground_state": {"method": "r²SCAN+rVV10", "program": "our DFT code", "energy_above_hull_meV_per_atom": 135, "magnetic_order": "none"}, "notes_on_the_results": {"notes": ["The remaining notes are on the crystal's structure and ground state.", "The crystal lies 135 meV per atom above another structure of this formula, one from Alexandria in space group R-3m."]}, "run_times": {"this_property": ["Our DFT code, r²SCAN+rVV10 single point with Bader charges (10 atoms, 324 k-points): 59 s on 16 vCPUs (Intel Xeon)."]}}